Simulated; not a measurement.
{"formula": "Ba3V2S8", "space_group": "R-3m", "property": "relaxed structure and formation energy", "method": {"name": "r²SCAN+rVV10", "program": "dft", "known_error": "On compounds with a large volume per atom in our tests, it missed measured formation enthalpies by 0.06 eV per atom and volumes by 1.7% on average. Its competing phases and elements may have used one too. Put on one zero, their energies agreed within 0.13 meV per atom in nine of ten, but about one magnetic run in fifty ended in another state."}, "notes": ["The hull is built from a list of measured and predicted phases of these elements, in the same method. Most of those were relaxed by a learned potential and then loosely by DFT, which in a few left the potential's cell as it was.", "In our tests the cohesive energies of 22 transition metals missed by 0.4 eV per atom on average, and a compound carries its elements' errors in proportion.", "A label such as Ba1 counts that element's sites, in the structure's order.", "The formation energy is relative to bcc Ba, bcc V and orthorhombic S₈.", "Our list of phases has no other structure of this formula, so none was compared.", "The gap in r²SCAN+rVV10 is typically 20 to 30% too narrow, by our tests."], "caution": "Some of these results are doubtful; see the notes after them.", "structure": {"cell": {"a": 6.659, "c": 26.192}, "sites": [["Ba", "3a", 0, 0, 0], ["Ba", "6c", 0, 0, 0.2096], ["V", "6c", 0, 0, 0.4077], ["S", "6c", 0, 0, 0.3265], ["S", "18h", 0.1613, 0.8387, 0.1043]], "relaxed_in": "r²SCAN+rVV10", "before_relaxation": {"source": "a calculated one from the Open Quantum Materials Database", "space_group": "R-3m", "cell": {"a": 6.73, "c": 26.421}, "sites": [["Ba", "3a", 0, 0, 0], ["Ba", "6c", 0, 0, 0.2099], ["V", "6c", 0, 0, 0.4078], ["S", "6c", 0, 0, 0.327], ["S", "18h", 0.1612, 0.8388, 0.1039]]}}, "values": {"formation_energy_eV_per_atom": -1.718, "energy_above_hull_meV_per_atom": 0, "cohesive_energy_eV_per_atom": 4.88, "band_gap_eV": 1.47, "gap_is_direct": false, "least_direct_gap_eV": 1.69, "density_g_per_cm3": 3.82, "volume_Å3_per_atom": 25.79, "magnetic_order": "none", "dimensions_of_bonding": 3, "is_polar": false, "nearest_neighbours_Å": {"V–S": 2.13, "Ba–S": 3.06}, "neighbours": {"Ba1": "12 S (6 at 3.30 and 6 at 3.85 Å)", "Ba2": "10 S (1 at 3.06, 3 at 3.33 and 6 at 3.37 Å)", "V": "4 S at 2.13 Å [VS₄ tetrahedron]", "S1": "1 V at 2.13 Å and 4 Ba (1 at 3.06 and 3 at 3.85 Å)", "S2": "1 V at 2.13 Å and 4 Ba (1 at 3.30, 1 at 3.33 and 2 at 3.37 Å)"}, "lowest_mixture_of_other_formulas": [{"formula": "Ba3V2S7", "space_group": "P6_3", "share_of_atoms": 0.462, "formation_energy_eV_per_atom": -1.835, "structure_is_by_analogy": true}, {"formula": "BaVS3", "space_group": "Cmc2_1", "share_of_atoms": 0.385, "formation_energy_eV_per_atom": -1.685}, {"formula": "BaS3", "space_group": "P-42_1m", "share_of_atoms": 0.154, "formation_energy_eV_per_atom": -1.321, "structure_is_from": "the Materials Project"}], "energy_above_that_mixture_meV_per_atom": -20}, "notes_on_the_results": {"notes": ["A learned potential took the relaxation's first steps, and DFT finished it. Its relaxation looked for no distortion of lower symmetry, except any that an order of spins or orbitals brings. A separate calculation of its harmonic phonons, in the same method, gave an imaginary mode. That may mean that the crystal would distort at 0 K. These values are for the structure as given.", "Through its 12 S, Ba1 shares faces with 8 Ba, and edges with 6 Ba and 6 V. Through its 10 S, Ba2 shares faces with 7 Ba, edges with 3 V, and corners with 6 Ba and 4 V. Through its 4 S, V shares edges with 6 Ba, and corners with 4 Ba.", "The relaxed crystal is itself among the listed phases, one from OQMD.", "No moments survive from a start with parallel spins.", "The band gap is indirect, from Γ to the zone-boundary point k = (0.5, 0, 0.5). The least direct gap lies at a point near k = (0.29, 0, 1.3). Here k is in the reciprocal axes of the conventional cell."]}, "run_times": {"relaxation_and_ground_state": ["The learned potential PET-OMat, first guess at the structure, which DFT may not use (13 atoms): 8 s on 4 vCPUs (AMD EPYC).", "r²SCAN+rVV10 single point, 2 runs (13 atoms): 9 s (196 k-points) and 11 s (36 k-points, spin-polarised) on 4 vCPUs (AMD EPYC).", "r²SCAN+rVV10 relaxation (13 atoms, 36 k-points, 5 steps): 15 s on 4 vCPUs (AMD EPYC).", "r²SCAN+rVV10 single point with band energies, 2 runs (13 atoms, 36 k-points): 6 s (bands at 40 k-points) and 7 s (bands at 38 k-points) on 16 vCPUs (AMD EPYC).", "r²SCAN+rVV10 single point with band energies, 3 runs (13 atoms, 36 k-points): from 5 s (bands at 7 k-points) to 7 s (bands at 18 k-points) on 4 vCPUs (AMD EPYC), summing to 18 s.", "Together these used 7.5 vCPU-minutes."]}}